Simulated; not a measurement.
{"formula": "CaTi2SnO6", "space_group": "Amm2", "property": "phonon spectrum", "method": {"name": "harmonic phonons by finite displacements in r²SCAN", "program": "The DFT code for the forces and phonopy 4.13 for the interpolation, with our own scripts for the force constants and sums", "known_error": "In our tests of r²SCAN on insulators without moments, the highest optical frequency at Γ, without any longitudinal shift, was typically 1.3% from the measured one (91 crystals) and the entropy at 298 K 1.2% (62), with nine in ten within about 6 and 4%, but one soft polar mode was 30% too low."}, "notes": ["The force constants are from frozen waves at 6 distinct wavevectors, on a superlattice that is at least 7 Å across.", "The LO–TO splitting is from Born charges and ε∞ found by perturbation theory with r²SCAN.", "The optical frequencies at Γ are without the shift of the longitudinal modes.", "On a superlattice under 10 Å across the displacements may be off by 5% or more, since it has few of the long waves on which they rest.", "The sums over the modes are given whether or not the crystal survives to each temperature, and leave out anharmonicity and thermal expansion.", "An instability between the calculated wavevectors could be missed, as could a weak one to a uniform strain.", "The Debye temperature is that of a Debye spectrum with the same mean frequency, and can lie far from the usual one, which rests on the sound waves.", "The dispersion's lines are in the reciprocal axes of the conventional cell, and run from Γ up to the wave that doubles the primitive cell. A point with * is interpolated, which is least sure for the lowest branches, and can make a real mode imaginary. At ζ = 0 the longitudinal modes have their shift for that direction. On a superlattice under 10 Å across, a low mode with * can be off by half or more, as one was in our test of HfVGe.", "Wavevectors q are in the reciprocal axes of the conventional cell.", "The values leave out spin–orbit coupling.", "The remaining notes are on the crystal's structure and ground state.", "The gap in r²SCAN is typically 20 to 30% too narrow, by our tests."], "values": {"has_imaginary_modes": false, "highest_frequency_cm-1": 903, "optical_frequencies_at_gamma_cm-1": [109, 116, 137, 159, 176, 185, 219, 240, 241, 257, 259, 269, 298, 301, 309, 359, 372, 397, 405, 457, 492, 542, 544, 591, 648, 789, 836], "highest_longitudinal_frequency_at_gamma_cm-1": 891, "frequencies_at_zone_boundary_cm-1": {"q = (0, 0, 1)": [72, 76, 107, 145, 147, 149, 167, 170, 179, 204, 213, 239, 255, 277, 278, 291, 310, 324, 329, 376, 394, 404, 504, 542, 544, 547, 591, 681, 777, 903], "q = (0, 1/2, 1/2)": [73, 82, 84, 116, 125, 155, 167, 184, 204, 213, 234, 240, 260, 269, 287, 301, 314, 315, 348, 384, 396, 425, 458, 495, 555, 586, 596, 691, 836, 858], "q = (1/2, 0, 0)": [95, 127, 129, 152, 152, 171, 182, 184, 198, 213, 220, 248, 259, 265, 318, 332, 332, 360, 382, 401, 413, 424, 432, 495, 527, 565, 697, 703, 777, 836], "q = (1/2, 0, 1)": [98, 100, 103, 153, 168, 171, 175, 178, 192, 212, 223, 245, 252, 274, 309, 320, 352, 354, 402, 412, 415, 433, 435, 464, 524, 562, 659, 732, 790, 845], "q = (1/2, 1/2, 1/2)": [100, 112, 118, 157, 171, 177, 186, 199, 211, 220, 221, 246, 257, 280, 311, 325, 337, 363, 364, 373, 417, 428, 433, 488, 503, 562, 690, 718, 818, 822]}, "dispersion_cm-1": {"(ζ, 0, 0)": {"ζ = 0": [0, 0, 0, 109, 118, 137, 159, 176, 192, 219, 240, 241, 257, 259, 269, 298, 309, 359, 367, 372, 397, 457, 492, 516, 542, 544, 648, 745, 789, 836], "ζ = 1/4*": [66, 79, 119, 121, 147, 156, 174, 206, 210, 229, 237, 244, 253, 262, 302, 332, 333, 347, 349, 366, 405, 425, 468, 480, 549, 549, 684, 724, 784, 836], "ζ = 1/2": [95, 127, 129, 152, 152, 171, 182, 184, 198, 213, 220, 248, 259, 265, 318, 332, 332, 360, 382, 401, 413, 424, 432, 495, 527, 565, 697, 703, 777, 836]}, "(0, ζ, 0)": {"ζ = 0": [0, 0, 0, 109, 116, 137, 166, 176, 185, 219, 240, 241, 258, 259, 269, 298, 301, 353, 372, 397, 405, 457, 480, 492, 544, 591, 605, 759, 789, 837], "ζ = 1/2*": [71, 79, 93, 121, 136, 147, 172, 175, 193, 213, 230, 252, 252, 276, 279, 305, 313, 316, 346, 384, 405, 418, 459, 508, 555, 586, 598, 733, 787, 870], "ζ = 1": [72, 76, 107, 145, 147, 149, 167, 170, 179, 204, 213, 239, 255, 277, 278, 291, 310, 324, 329, 376, 394, 404, 504, 542, 544, 547, 591, 681, 777, 903]}, "(0, 0, ζ)": {"ζ = 0": [0, 0, 0, 109, 116, 138, 159, 176, 185, 223, 240, 257, 259, 269, 276, 301, 303, 309, 359, 374, 405, 414, 489, 515, 542, 544, 591, 648, 836, 891], "ζ = 1/2*": [50, 56, 77, 125, 126, 149, 161, 161, 181, 229, 235, 253, 254, 255, 269, 304, 306, 315, 360, 376, 384, 405, 500, 534, 542, 544, 591, 659, 813, 897], "ζ = 1": [72, 76, 107, 145, 147, 149, 167, 170, 179, 204, 213, 239, 255, 277, 278, 291, 310, 324, 329, 376, 394, 404, 504, 542, 544, 547, 591, 681, 777, 903]}}, "density_of_states": {"bin_width_cm-1": 50, "percent_of_modes": [1, 7, 7, 12, 14, 9, 10, 9, 6, 4, 4, 4, 1, 3, 2, 1, 4, 1, 0]}, "mean_frequency_cm-1": 347, "mean_frequency_by_element_cm-1": {"Ca": 197, "Ti": 342, "Sn": 131, "O": 410}, "debye_temperature_of_the_mean_frequency_K": 666, "widest_gap_cm-1": 18, "branch_groups": [{"branches": 28, "range_cm-1": [0, 759], "kinetic_energy_percent": {"O": 58, "Ti": 20, "Ca": 11, "Sn": 11}}, {"branches": 2, "range_cm-1": [777, 903], "kinetic_energy_percent": {"O": 81, "Ti": 18}}], "zero_point_energy_meV_per_atom": 64.6, "vibrational_free_energy_meV_per_atom": {"50 K": 64, "100 K": 63, "200 K": 54, "298 K": 37, "600 K": -51, "1000 K": -224}, "vibrational_entropy_J_per_K_mol_atoms": {"50 K": 1.2, "100 K": 4.7, "200 K": 13.0, "298 K": 20.0, "600 K": 35.1, "1000 K": 47.2}, "isochoric_heat_capacity_J_per_K_mol_atoms": {"50 K": 2.7, "100 K": 8.1, "200 K": 15.7, "298 K": 19.4, "600 K": 23.2, "1000 K": 24.3}, "isochoric_specific_heat_at_298_K_J_per_g_K": 0.553, "mean_on_site_force_constant_N_per_m": {"Ca": 103, "Ti": 436, "Sn": 163, "O": 196}, "rms_displacement_along_one_axis_at_298_K_Å": {"Ca": 0.087, "Ti": 0.071, "Sn": 0.084, "O": 0.091}, "rms_displacement_along_one_axis_at_0_K_Å": {"Ca": 0.049, "Ti": 0.039, "Sn": 0.037, "O": 0.059}, "rms_displacement_by_axis_at_298_K_Å": {"Ca": {"a": 0.084, "b": 0.079, "c": 0.096}, "Ti": {"a": 0.064, "b": 0.062, "c": 0.086}, "Sn": {"a": 0.08, "b": 0.085, "c": 0.087}, "O": {"a": 0.086, "b": 0.083, "c": 0.102}}}, "structure": {"cell": {"a": 3.711, "b": 7.502, "c": 9.218}, "sites": [["Ca", "2a", 0, 0, 0], ["Ti", "4e", 0.5, 0.2485, 0.281], ["Sn", "2a", 0, 0, 0.4975], ["O", "2b", 0.5, 0, 0.366], ["O", "2b", 0.5, 0, 0.8191], ["O", "4d", 0, 0.2383, 0.3482], ["O", "4e", 0.5, 0.1964, 0.0974]], "relaxed_in": "r²SCAN", "starting_structure": "a calculated one, made by putting other elements into a structure from the Materials Project or the Crystallography Open Database and relaxing it with the learned potential PET-OMat"}, "ground_state": {"method": "r²SCAN", "program": "dft", "energy_above_hull_meV_per_atom": 39, "magnetic_order": "none"}, "notes_on_the_results": {"notes": ["The zone's boundary is listed only where a wave doubles the cell. The softest mode there has 65% of its kinetic energy on Sn, 14% on Ti and 14% on O, and moves the atoms mostly along b. Sn moves furthest."]}, "run_times": {"this_property": ["r²SCAN single point, 23 runs (10 atoms, 192 k-points): 16 to 26 s each on 4 vCPUs (AMD EPYC), summing to 8.7 min.", "r²SCAN single point, 65 runs (20 atoms, 96 k-points): 13 to 20 s each on 16 vCPUs (AMD EPYC), summing to 17 min.", "r²SCAN DFPT permittivity and Born charges with their ground state (10 atoms, 120 k-points, further k-points of its own for the field's response): 40 s on 4 vCPUs (Intel Xeon Platinum 8124M).", "phonopy, phonon spectrum and thermal properties from given force constants (10 atoms): 2 s on 4 vCPUs (Intel Xeon).", "phonopy, phonon density of states from given force constants (10 atoms): 2 s on 4 vCPUs (Intel Xeon).", "phonopy, phonon dispersion from given force constants (10 atoms): 1 s on 4 vCPUs (AMD EPYC).", "Together these used 5.1 vCPU-hours."]}}